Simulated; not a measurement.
{"formula": "C12H18MoS6", "space_group": "P-1", "property": "Bader charges", "method": {"name": "r²SCAN+rVV10, with Bader's analysis of the density", "program": "our DFT code", "known_error": "In our tests on over 100 crystals, our DFT code's and VASP's mean charges of an element differed by 0.01 e in the median, and by about 0.3 e at most, in perchlorates, where our DFT code's match a calculation with all the electrons."}, "notes": ["Sites are numbered by element in the order of the structure's list, and are given only where an element's atoms differ by 0.05 e or more.", "A Bader charge is not an oxidation state: in a salt it's usually smaller, and in an alloy it also counts how the atoms share the space.", "Our own script averages the atoms' charges, and gives any maximum of the density on a bond between two like atoms of a non-metal or metalloid to those atoms."], "caution": "The crystal's structure or ground state is in some doubt; see the notes after the results.", "values": {"mean_charges_e": {"Mo": 1.45, "C": -0.11, "H": 0.04, "S": -0.14}, "charges_of_unlike_sites_e": {"C1": -0.21, "C2": -0.02, "C3": -0.21, "C4": -0.01, "C5": -0.02, "C6": -0.22, "C7": -0.01, "C8": -0.21, "C9": -0.22, "C10": -0.02, "C11": -0.21, "C12": -0.01, "H1": 0.03, "H2": 0.04, "H3": 0.04, "H4": 0.02, "H5": 0.07, "H6": 0.03, "H7": 0.05, "H8": 0.05, "H9": 0.02, "H10": 0.07, "H11": 0.05, "H12": 0.03, "H13": 0.04, "H14": 0.04, "H15": 0.06, "H16": 0.05, "H17": 0.02, "H18": 0.04}, "mean_basin_volumes_Å3": {"Mo": 13.6, "C": 10.3, "H": 6.8, "S": 25.9}}, "structure": {"cell": {"a": 6.993, "b": 8.846, "c": 14.493, "alpha": 82.43, "beta": 83.09, "gamma": 71.64}, "sites": [["Mo", "2i", 0.2321, 0.0361, 0.2527], ["C", "2i", 0.0374, 0.7913, 0.5625], ["C", "2i", 0.124, 0.5331, 0.2472], ["C", "2i", 0.1565, 0.1944, 0.4557], ["C", "2i", 0.1427, 0.3233, 0.9533], ["C", "2i", 0.1974, 0.258, 0.5396], ["C", "2i", 0.2121, 0.6669, 0.2475], ["C", "2i", 0.2179, 0.714, 0.4994], ["C", "2i", 0.2181, 0.248, 0.046], ["C", "2i", 0.4091, 0.6394, 0.2667], ["C", "2i", 0.4277, 0.7476, 1.0086], ["C", "2i", 0.4171, 0.2155, 0.0637], ["C", "2i", 0.451, 0.5258, 0.7132], ["H", "2i", -0.022, 0.362, 0.9568], ["H", "2i", 0.0355, 0.4215, 0.7654], ["H", "2i", 0.1389, 0.4578, 0.3139], ["H", "2i", 0.0983, 0.3801, 0.5467], ["H", "2i", 0.1681, 0.1845, 0.6035], ["H", "2i", 0.1951, 0.4268, 0.9278], ["H", "2i", 0.2042, 0.4541, 0.1936], ["H", "2i", 0.1906, 0.7549, 0.4263], ["H", "2i", 0.2539, 0.5834, 0.5076], ["H", "2i", 0.1987, 0.2373, 0.901], ["H", "2i", 0.2861, 0.7651, 0.9783], ["H", "2i", 0.3081, 0.5236, 0.6917], ["H", "2i", 0.3498, 0.744, 0.5146], ["H", "2i", 0.354, 0.2568, 0.537], ["H", "2i", 0.3965, 0.8264, 0.0645], ["H", "2i", 0.4178, 0.593, 0.7745], ["H", "2i", 0.4807, 0.6247, 0.0417], ["H", "2i", 0.4814, 0.4046, 0.3417], ["S", "2i", 0.0476, 0.2034, 0.132], ["S", "2i", 0.0654, 0.8581, 0.2172], ["S", "2i", 0.0768, 0.8759, 0.6551], ["S", "2i", 0.3578, 0.0876, 0.387], ["S", "2i", 0.4925, 0.1341, 0.1723], ["S", "2i", 0.5047, 0.7963, 0.2616]], "relaxed_in": "r²SCAN+rVV10", "starting_structure": "a measured one from the Crystallography Open Database"}, "ground_state": {"method": "r²SCAN+rVV10", "program": "our DFT code", "energy_above_hull_meV_per_atom": 113, "magnetic_order": "none"}, "notes_on_the_results": {"notes": ["The remaining notes are on the crystal's structure and ground state.", "In our tests on crystals of molecules, so narrow a gap in r²SCAN+rVV10 was typically 25 to 40% narrower than HSE06's."]}, "run_times": {"this_property": ["Our DFT code, r²SCAN+rVV10 single point with Bader charges (74 atoms, 60 k-points): 97 s on 16 vCPUs (Intel Xeon)."]}}